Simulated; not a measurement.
{"formula": "PbFePuO5", "space_group": "C2/c", "property": "relaxed structure and formation energy", "method": {"name": "r²SCAN+U (U = 2.5 eV on Fe and 1 eV on Pu)", "program": "dft", "known_error": "On 18 oxides and halides of Np and Pu in our tests, each left out of the fit of its elements' energies, it missed measured formation enthalpies by 0.04 eV per atom on average, but, partly against estimated enthalpies, it put some halides 0.05 to 0.27 too low."}, "notes": ["A learned potential took the relaxation's first steps, and DFT finished it. No distortion of lower symmetry was looked for, except any that an order of spins or orbitals brings, so the crystal may be unstable against one.", "The values with spin–orbit coupling rest on a further run, with no atom moved and the spins started along c. All the others leave it out. Without spin–orbit coupling, the formation energy of a compound of Pb or Bi is probably too low.", "The hull is built from a list of measured and predicted phases of these elements, in the same method. Most of those were relaxed by a learned potential and then loosely by DFT, which in a few left the potential's cell as it was.", "The energies of the metals with a U, and of O₂, F₂ and Cl₂, each have a shift that is fitted to measured formation enthalpies.", "The density takes Pu's mass number as 244.", "A label such as O1 counts that element's sites, in the structure's order.", "The formation energy is relative to fcc Pb, Fe's fitted energy, Pu's fitted energy and O₂'s fitted energy.", "Our list of phases has no other structure of this formula, so none was compared.", "The moments on plutonium are the spins alone, without the orbital moment, which opposes the spin and is usually as large or larger. The real moments on plutonium, and their order, may be quite different, or they may vanish.", "Plutonium has no stable isotope, so this crystal is radioactive.", "Its gap is called direct or indirect in the zone of the magnetic cell, which is twice as large as the crystal's primitive cell and folds its bands.", "The formation energy isn't corrected for spin–orbit coupling.", "In our tests on oxides, the gap in r²SCAN with a U missed measured ones by 0.5 eV on average, and was about as often too wide as too narrow.", "r²SCAN+U can choose the wrong magnetic order, or give one to a crystal that really has none."], "caution": "Some of these results are doubtful; see the notes after them.", "structure": {"cell": {"a": 7.15, "b": 9.71, "c": 7.867, "beta": 114.24}, "sites": [["Pb", "4e", 0, 0.3278, 0.25], ["Fe", "4e", 0, 0.6847, 0.25], ["Pu", "4a", 0, 0, 0], ["O", "4e", 0, 0.0813, 0.25], ["O", "8f", 0.1066, 0.205, 0.6131], ["O", "8f", 0.1924, 0.4377, 0.9142]], "relaxed_in": "r²SCAN+U (U = 2.5 eV on Fe and 1 eV on Pu)", "before_relaxation": {"source": "a calculated one from the Alexandria database", "space_group": "C2/c", "cell": {"a": 7.255, "b": 9.767, "c": 7.955, "beta": 114.72}, "sites": [["Pb", "4e", 0, 0.3265, 0.25], ["Fe", "4e", 0, 0.6837, 0.25], ["Pu", "4a", 0, 0, 0], ["O", "4e", 0, 0.0751, 0.25], ["O", "8f", 0.1025, 0.2059, 0.6107], ["O", "8f", 0.1929, 0.4413, 0.9092]]}}, "values": {"formation_energy_eV_per_atom": -2.127, "energy_above_hull_meV_per_atom": 133, "band_gap_eV": 1.59, "gap_is_direct": false, "least_direct_gap_eV": 1.61, "density_g_per_cm3": 7.83, "volume_Å3_per_atom": 15.56, "magnetic_order": "antiferromagnetic", "kind_of_order_is_decided_in_this_method": true, "net_moment_μB_per_formula_unit": 0.0, "band_gap_with_spin_orbit_eV": 1.6, "dimensions_of_bonding": 3, "is_polar": false, "nearest_neighbours_Å": {"Fe–O": 1.88, "Pu–O": 2.11, "Pb–O": 2.39}, "neighbours": {"Pb": "7 O at 2.39 to 2.89 Å", "Fe": "4 O (2 at 1.88 and 2 at 1.89 Å) [FeO₄ tetrahedron, angles 101 to 114°]", "Pu": "6 O (2 at 2.11, 2 at 2.12 and 2 at 2.19 Å) [PuO₆ octahedron, angles 85 to 95°]", "O1": "2 Pu at 2.12 Å (136° apart) and 1 Pb at 2.39 Å", "O2": "1 Fe at 1.89 Å, 1 Pu at 2.19 Å and 2 Pb at 2.59 and 2.89 Å", "O3": "1 Fe at 1.88 Å, 1 Pu at 2.11 Å and 1 Pb at 2.70 Å"}, "shortest_distances_of_other_pairs_Å": {"Pb–Fe": 3.47, "Fe–Pu": 3.64, "Pb–Pu": 3.7, "Pu–Pu": 3.93}, "lowest_mixture_of_other_formulas": [{"formula": "PuO2", "space_group": "Fm-3m", "share_of_atoms": 0.375, "formation_energy_eV_per_atom": -3.613, "structure_is_from": "the Materials Project"}, {"formula": "Fe2O3", "space_group": "R-3c", "share_of_atoms": 0.312, "formation_energy_eV_per_atom": -1.703, "structure_is_from": "the Materials Project"}, {"formula": "Pb3O4", "space_group": "P4_2/mbc", "share_of_atoms": 0.219, "formation_energy_eV_per_atom": -1.251, "structure_is_from": "the Materials Project"}, {"formula": "PbO2", "space_group": "P4_2/mnm", "share_of_atoms": 0.094, "formation_energy_eV_per_atom": -1.063, "structure_is_from": "the Materials Project"}], "energy_above_that_mixture_meV_per_atom": 133}, "notes_on_the_results": {"notes": ["Through its 7 O, Pb shares edges with 2 Pb, 1 Fe and 4 Pu, and corners with 4 Fe. Through its 4 O, Fe shares an edge with 1 Pb, and corners with 4 Pb and 4 Pu. Through its 6 O, Pu shares edges with 4 Pb, and corners with 4 Fe and 2 Pu (Pu–O–Pu 136°).", "Occupations of the d and f shells' natural orbitals, out of 1 for each spin, with U = 2.5 eV on Fe and 1 eV on Pu: Fe, majority 1.00, 0.99 × 3, 0.98 and minority 0.22, 0.21, 0.20, 0.13, 0.12; Pu, majority 0.99, 0.98 × 2, 0.39, 0.31, 0.26, 0.01 and minority 0.20 × 2, 0.18, 0.07 × 2, 0.06, 0.00. These 5f orbitals are found without spin–orbit coupling, which would mix them, so the real states are combinations of them.", "The electrons with a U may settle in several states, and this is the lowest that a search found in this cell."]}, "run_times": {"relaxation_and_ground_state": ["The learned potential PET-OMat, first guess at the structure, which DFT may not use (16 atoms): 14 s on 4 vCPUs (AMD EPYC).", "r²SCAN+U single point, 16 runs: from 8 s (16 atoms, 24 k-points, light settings) to 2.9 min (16 atoms, 45 k-points, spin-polarised) on 4 vCPUs (AMD EPYC), summing to 11 min.", "r²SCAN+U single point, 7 runs (spin-polarised): from 62 s (16 atoms, 180 k-points) to 3.2 min (32 atoms, 80 k-points) on 16 vCPUs (Intel Xeon), summing to 12 min.", "r²SCAN+U search for the lowest filling of the orbitals, 2 runs (spin-polarised, light settings): 28 s (32 atoms, 6 k-points) and 3.2 min (16 atoms, 12 k-points) on 4 vCPUs (AMD EPYC).", "r²SCAN+U relaxation, 3 runs (spin-polarised): from 2.1 min (16 atoms, 45 k-points, 8 steps) to 3.5 min (32 atoms, 20 k-points, 8 steps) on 16 vCPUs (Intel Xeon), summing to 8.0 min.", "r²SCAN+U single point with band energies, 5 runs (32 atoms, spin-polarised): from 24 s (12 k-points, bands at 12 k-points) to 2.2 min (80 k-points, bands at 37 k-points) on 16 vCPUs, summing to 7.0 min.", "r²SCAN+U+SOC single point with band energies (32 atoms, 12 k-points, bands at 12 k-points): 8.2 min on 16 vCPUs (Intel Xeon).", "Together these used 10 vCPU-hours."]}}